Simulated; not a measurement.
{"formula": "Sr3Se2S", "space_group": "P-3m1", "property": "electric field gradients and quadrupole couplings", "method": {"name": "r²SCAN+rVV10", "program": "dft", "known_error": "In our tests on 74 crystals, 83 quadrupole couplings of various elements lay typically 10% from the measured ones, and within 25% four times in five, though small ones can be far off."}, "notes": ["The gradients are for atoms at rest. Vzz is the tensor's principal value of largest size. A coupling is the size of eQVzz/h, for the isotope's tabulated quadrupole moment Q (Stone, IAEA, INDC(NDS)-0833, 2021). A site's number counts its element's sites in the structure's order.", "The remaining notes are on the crystal's structure and ground state.", "The gap in r²SCAN+rVV10 is typically 20 to 30% too narrow, by our tests."], "structure": {"cell": {"a": 4.359, "c": 10.686}, "sites": [["Sr", "1a", 0, 0, 0], ["Sr", "2d", "1/3", "2/3", 0.3406], ["Se", "2d", "1/3", "2/3", 0.8297], ["S", "1b", 0, 0, 0.5]], "relaxed_in": "r²SCAN+rVV10", "starting_structure": "a calculated one from the Open Quantum Materials Database"}, "values": {"sites": {"Sr1": {"Vzz_1e21_V_per_m2": -0.46, "asymmetry": 0.0, "isotope": "87Sr", "quadrupole_coupling_size_MHz": 3.4, "highest_NQR_line_MHz": 0.567}, "Sr2": {"Vzz_1e21_V_per_m2": 0.29, "asymmetry": 0.0, "isotope": "87Sr", "quadrupole_coupling_size_MHz": 2.13, "highest_NQR_line_MHz": 0.355}, "Se": {"Vzz_1e21_V_per_m2": 0.84, "asymmetry": 0.0}, "S": {"Vzz_1e21_V_per_m2": -0.68, "asymmetry": 0.0, "Vzz_axis": "along c", "isotope": "33S", "quadrupole_coupling_size_MHz": 1.15, "highest_NQR_line_MHz": 0.574}}}, "ground_state": {"method": "r²SCAN+rVV10", "program": "dft", "energy_above_hull_meV_per_atom": 5, "magnetic_order": "none"}, "notes_on_the_results": {"notes": ["By Löwdin's projections, S's p orbital along the axis of Vzz holds 1.63 electrons, and the two across it 1.61 each on average. These counts move charge from anions to cations, so they compare only between sites with like neighbours, and to about 0.03 electron. In our tests an imbalance of under 0.2 electron followed the gradient poorly."]}, "run_times": {"this_property": ["r²SCAN+rVV10 single point with electric field gradients (6 atoms, 243 k-points): 10 s on 4 vCPUs (AMD EPYC).", "r²SCAN+rVV10 single point (6 atoms, 243 k-points): 8 s on 4 vCPUs (AMD EPYC).", "Together these used 72 vCPU-seconds."]}}